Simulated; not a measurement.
{"formula": "LiTlMnCl4", "space_group": "P2_1/m", "property": "magnetic ground state among collinear orders", "method": {"name": "r²SCAN+U+rVV10 (U = 1.7 eV on Mn)", "program": "dft", "known_error": "On oxides and halides with a U in our tests, it told rightly whether a magnet has a net moment or is an antiferromagnet in 158 of 184, missed measured ordered moments by 0.3 μB on average, and gave an order to 10 of 11 that really have none. Its competing phases and elements may have used any of our builds. Put on one zero, their energies agreed within 0.13 meV per atom in nine of ten, but about one magnetic run in fifty ended in another state."}, "notes": ["The moments are spins alone, and a site's is that within a sphere whose radius is about 0.4 of its atom's shortest bond.", "The values with spin–orbit coupling rest on a further run, with no atom moved and the spins started along c. All the others leave it out.", "In our tests on five chlorides and bromides, the gap in r²SCAN with a U was up to 1.5 eV too narrow.", "With spin–orbit coupling a gap in r²SCAN+U+rVV10 is usually too narrow, so it needn't be nearer the real one than the gap without."], "caution": "Some of these results are doubtful; see the notes after them.", "values": {"magnetic_order": "antiferromagnetic", "kind_of_order_is_decided_in_this_method": true, "net_moment_μB_per_formula_unit": 0.0, "site_moments_μB": {"Mn": [4.44, -4.44]}, "with_spin_orbit": {"sizes_of_spin_moments_μB": {"Mn": 4.44}}, "without_it_on_the_same_k_points": {"sizes_of_spin_moments_μB": {"Mn": 4.44}}, "list_of_orders": [{"order": "the ground state's order (spins opposed in all of the Mn–Mn pairs at 4.13 Å, all at 5.31 Å, none at 6.27 Å and all at 7.84 Å)", "energy_meV_per_magnetic_atom": -2.7}, {"order": "spins opposed in all of the Mn–Mn pairs at 4.13 Å, all at 5.31 Å, none at 6.27 Å and none at 7.84 Å", "energy_meV_per_magnetic_atom": -2.4}, {"order": "spins opposed in half of the Mn–Mn pairs at 4.13 Å, half at 5.31 Å, all at 6.27 Å and half at 7.84 Å", "energy_meV_per_magnetic_atom": -1.9}, {"order": "spins opposed in half of the Mn–Mn pairs at 4.13 Å, half at 5.31 Å, none at 6.27 Å and half at 7.84 Å", "energy_meV_per_magnetic_atom": -1.8}, {"order": "parallel spins", "energy_meV_per_magnetic_atom": 0}]}, "structure": {"cell": {"a": 6.271, "b": 6.698, "c": 7.983, "beta": 98.38}, "sites": [["Li", "2e", 0.1422, 0.25, 0.317], ["Tl", "2e", 0.3046, 0.25, 0.9257], ["Mn", "2e", 0.6691, 0.25, 0.4428], ["Cl", "2e", 0.0434, 0.25, 0.5795], ["Cl", "2e", 0.8155, 0.25, 0.1495], ["Cl", "4f", 0.4001, -0.0032, 0.3014]], "relaxed_in": "r²SCAN+U+rVV10 (U = 1.7 eV on Mn)", "starting_structure": "a calculated one from the Alexandria database"}, "ground_state": {"method": "r²SCAN+U+rVV10", "program": "dft", "energy_above_hull_meV_per_atom": 84}, "notes_on_the_results": {"notes": ["By their coarse meshes of k-points, the list's energies can be several meV off.", "The crystal's relaxation moved far from the starting structure.", "Spins are opposed in all of the Mn–Mn pairs at 4.14 Å and in all at 5.31 Å. The spins form alternating (010) layers, 3.3 Å apart.", "This is the lowest state found from 15 collinear starts. The list's distances and energies, per Mn, are from rougher runs with fewer k-points, on the structure relaxed from parallel spins. With the two compared states relaxed and with the full k-points, this state lies 2.8 meV per Mn below parallel spins. The list leaves out further states, from −1.6 up."]}}